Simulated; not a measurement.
{"formula": "Ag4Al7", "space_group": "C2/m", "property": "electric field gradients and quadrupole couplings", "method": {"name": "r²SCAN", "program": "dft", "known_error": "In our tests on 74 crystals, 83 quadrupole couplings of various elements lay typically 10% from the measured ones, and within 25% four times in five, though small ones can be far off."}, "notes": ["The gradients are for atoms at rest. Vzz is the tensor's principal value of largest size. A coupling is the size of eQVzz/h, for the isotope's tabulated quadrupole moment Q (Stone, IAEA, INDC(NDS)-0833, 2021). A site's number counts its element's sites in the structure's order."], "caution": "Some of these results are doubtful; see the notes after them.", "values": {"sites": {"Ag1": {"Vzz_1e21_V_per_m2": -1.42, "asymmetry": 0.04}, "Ag2": {"Vzz_1e21_V_per_m2": -1.29, "asymmetry": 0.44}, "Al1": {"Vzz_1e21_V_per_m2": -0.72, "asymmetry": 0.31, "Vzz_axis": "at 19° to its shortest bond (to Al)", "isotope": "27Al", "quadrupole_coupling_size_MHz": 2.55, "highest_NQR_line_MHz": 0.751}, "Al2": {"Vzz_1e21_V_per_m2": 0.24, "asymmetry": 0.51, "Vzz_axis": "along b (towards a neighbouring Al)", "isotope": "27Al", "quadrupole_coupling_size_MHz": 0.843, "highest_NQR_line_MHz": 0.242}, "Al3": {"Vzz_1e21_V_per_m2": -0.42, "asymmetry": 0.99, "isotope": "27Al", "quadrupole_coupling_size_MHz": 1.47, "highest_NQR_line_MHz": 0.391}, "Al4": {"Vzz_1e21_V_per_m2": -0.52, "asymmetry": 0.27, "Vzz_axis": "along its bonds to Ag and Al", "isotope": "27Al", "quadrupole_coupling_size_MHz": 1.85, "highest_NQR_line_MHz": 0.547}}}, "structure": {"cell": {"a": 18.557, "b": 2.901, "c": 6.851, "beta": 103.31}, "sites": [["Ag", "4i", 0.2767, 0, 0.1946], ["Ag", "4i", 0.3677, 0, 0.9056], ["Al", "2a", 0, 0, 0], ["Al", "4i", 0.0902, 0, 0.7284], ["Al", "4i", 0.1817, 0, 0.4511], ["Al", "4i", 0.4552, 0, 0.6334]], "relaxed_in": "r²SCAN", "starting_structure": "a calculated one from the Alexandria database"}, "ground_state": {"method": "r²SCAN", "program": "dft", "energy_above_hull_meV_per_atom": 17, "magnetic_order": "none"}, "notes_on_the_results": {"notes": ["At Al1, a coarser mesh of k-points changes the gradient by 7%.", "At Al2, a coarser mesh of k-points changes the gradient by 16%.", "At Al3, a coarser mesh of k-points changes the gradient by 6%.", "At Al4, a coarser mesh of k-points changes the gradient by 9%.", "By Löwdin's projections, Al1's p orbital along the axis of Vzz holds 0.72 electrons, and the two across it 0.78 each on average; Al3's p orbital along the axis of Vzz holds 0.92 electrons, and the two across it 0.73 each on average; Al4's p orbital along the axis of Vzz holds 0.75 electrons, and the two across it 0.67 each on average. These counts move charge from anions to cations, so they compare only between sites with like neighbours, and to about 0.03 electron. In our tests an imbalance of under 0.2 electron followed the gradient poorly.", "At Ag1 and Ag2, a coarser mesh of k-points may change the gradient by up to a quarter, or by 0.04 × 10²¹ V/m² where it is small.", "Where the asymmetry is near 1, Vzz's sign and axis say little."]}, "run_times": {"this_property": ["r²SCAN single point with electric field gradients, 2 runs (11 atoms): 11 s (640 k-points) and 15 s (1,260 k-points) on 16 vCPUs (AMD EPYC).", "r²SCAN single point (11 atoms, 640 k-points): 15 s on 16 vCPUs (AMD EPYC).", "Together these used 11 vCPU-minutes."]}}